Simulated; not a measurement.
{"formula": "CaYAuSn", "space_group": "F-43m", "property": "orbital make-up of the electronic states", "method": {"name": "r²SCAN, with Löwdin's projections of the states", "program": "our DFT code", "known_error": "In our tests on 61 crystals, our DFT code and VASP agreed within 0.05 eV on a centre and 1 point on a share nine times in ten, but another choice of orbitals often changes a share by 10 to 60% of itself, and typically moves a centre by 0.1 eV, or by 0.3 for an early metal's d and 0.7 for a metal's p."}, "notes": ["Our DFT code projects the states on free atoms' orbitals, made orthogonal by Löwdin's method, and our own script averages over energy, so counts and shares are approximate.", "A shell's centre is the mean energy of the middle 80% of its filled states, over all its element's atoms, and its marks are the means around their 10% and 90% points. Its count includes its share of the bonds, so a formally empty shell has one too.", "Energies are from the Fermi level, and states are counted down to −12 eV, or −17 for Y 4d, Sn 5s and Sn 5p. A shell may have gaps between its marks, so its centre is a mean and needn't be a level. Weight in a distant band can pull a mark far out, and the centre too.", "Densities of states are of both spins, and are converged to about 5%, except beside narrow peaks and in dips. Those at the Fermi level are averaged over about 0.1 eV, so beside a steep edge they take in its tail.", "The rest of the states lies in shells that aren't named, such as most elements' outer s, or in no orbital, as between the atoms. Most metals' empty p shells aren't projected on, so their neighbours' counts and shares take in part of that weight.", "The empty d shell of Ca is projected on for the shares, and not for the counts.", "The d shells of Ca and Y are wide enough to take in part of the neighbours' states, so their weight in the filled states and at the Fermi level can be too high.", "These states are calculated without spin–orbit coupling, which would split Au 5d and Sn 5p."], "values": {"filled_shells": {"Y 4d": {"electrons_per_atom": 2.1, "centre_eV": -2.71, "lower_mark_eV": -6.1, "upper_mark_eV": -0.8}, "Au 5d": {"electrons_per_atom": 9.7, "centre_eV": -4.82, "lower_mark_eV": -5.1, "upper_mark_eV": -4.2}, "Sn 5s": {"electrons_per_atom": 1.5, "centre_eV": -7.7, "lower_mark_eV": -8.4, "upper_mark_eV": -4.4}, "Sn 5p": {"electrons_per_atom": 3.6, "centre_eV": -2.28, "lower_mark_eV": -5.0, "upper_mark_eV": -1.0}}, "states_at_the_fermi_level_per_eV_per_atom": 0.31, "mean_states_per_eV_per_atom_in_ranges_from_the_fermi_level": {"−1.5 to 0 eV": 0.36, "−0.3 to 0 eV": 0.18, "0 to 0.3 eV": 0.44, "0 to 1.5 eV": 0.86}, "shares_at_the_fermi_level_percent": {"Y 4d": 42, "Ca 3d": 21, "Sn 5p": 14, "Au 5d": 2, "Sn 5s": 1, "the rest": 20}, "states_at_the_fermi_level_per_eV_per_atom_of_its_element": {"Ca 3d": 0.26, "Y 4d": 0.51, "Au 5d": 0.028, "Sn 5s": 0.016, "Sn 5p": 0.17}}, "structure": {"cell": {"a": 7.405}, "sites": [["Ca", "4a", 0, 0, 0], ["Y", "4b", 0.5, 0.5, 0.5], ["Au", "4c", 0.25, 0.25, 0.25], ["Sn", "4d", 0.75, 0.75, 0.75]], "relaxed_in": "r²SCAN", "starting_structure": "a calculated one from the Alexandria database"}, "ground_state": {"method": "r²SCAN", "program": "our DFT code", "energy_above_hull_meV_per_atom": 69, "magnetic_order": "none"}, "notes_on_the_results": {"notes": ["Within 1.5 eV of the Fermi level the density of states, per eV and atom and averaged over about 0.1 eV, is highest (1.54) at +1.00 eV. Within 1.5 eV of the Fermi level it is lowest (0.16) at −0.20 eV."]}, "run_times": {"this_property": ["Our DFT code, r²SCAN single point with density of states, 2 runs (4 atoms, 8×8×8 k-mesh, 15×15×15 k-mesh for the density of states): 16 s each on 4 vCPUs (AMD EPYC).", "Of these, the runs added for the analysis of the shells (methods run: r²SCAN) used 64 vCPU-seconds.", "Of these, the runs added for the analysis of the Fermi level (methods run: r²SCAN) used 64 vCPU-seconds.", "A calculation may also rest on runs that weren't added for it."]}}